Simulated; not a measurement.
{"material": "MoRh₃ on c-BN(001)", "family": "contacts to nitride semiconductors", "design": {"semiconductor": "c-BN", "face": "(001)", "contact": "MoRh3"}, "name": "MoRh₃ on c-BN(001)", "semiconductor": "c-BN", "semiconductor_face": "(001)", "contact": "MoRh3", "contact_structure": "relaxed from COD 1523677", "contact_space_group": "P6_3/mmc", "spin": "none, so any magnetic order is left out", "terminating_element": null, "segregated_element": null, "method": "Periodic cells of alternating semiconductor and contact, each with two interfaces and its own orientation of the contact, which takes the strain. The learned potential PET-MAD chose each cell's endings and arrangement. Our DFT code then relaxed all but the semiconductor's middle in r²SCAN (PAW, 480 eV). A barrier joins r²SCAN's Fermi level to the bulk's HSE06 band edges through the electrostatic potential in that middle, with spin–orbit coupling in the valence edge. It and the interface energy are means of the cell's two interfaces. The interface energy is against the bulk semiconductor and the strained contact, whose strain energy is the learned potential's, at the chemical potentials given, which are in the middle of any range that is left free, and against the pure element for any added atoms. That with no reservoir has each cell at the potentials that favour it least, of those that the two crystals allow. A relaxation has settled once its forces are under 0.12 eV/Å and the next step promises under 0.03 eV, or once they are under 0.35 eV/Å and two steps have gained under 0.03 eV.", "check_against_measurements": {"summary": "This method failed its comparison with measurements on such contacts. Against published electron barriers of 13 contacts on GaN and AlN, it was 1.16 eV off (root mean square), though studies of n-type and p-type layers differ by more than that among themselves. Within one study, the difference between two contacts was 1.00 eV off, which is worse than the 0.42 eV of predicting none. AlGaN₂, BN, most compounds and interface energies are unchecked. That comparison came before the search was made to favour stoichiometric faces, and a rerun of most of its cases was still worse than predicting none. The calculated gaps of GaN and AlN are 3.15 and 5.61 eV, against a measured 3.43 (Liu et al., MRS Proceedings) and 6.02 (Physical Review B 82, 075208, 2010). So these values are this method's, and aren't known to be a real contact's.", "properties": {}}, "notes": ["with one cell, the barrier is that of the arrangement found, and another search could give a different one", "every interface is clean and at 0 K; the search lets the outer 3 to 4 Å of each crystal mix, which for a reactive metal can take up most or all of the contact, as that may be only 11 Å thick", "the search is short and can miss the lowest arrangement, and the barriers have no image lowering or band bending", "the k-mesh is shifted to leave out the zone's centre, so states at a band's very edge aren't sampled; a negative barrier means that the Fermi level lies in the band, and its size is rough", "VASP supplied the band edges' small steps from the k-mesh to the true extrema, and the spin–orbit shift", "in choosing the cells, any more or less N than a stoichiometric face has was priced at whichever end of the semiconductor's range of chemical potentials favours it least"], "electron_barrier_eV": 3.66, "hole_barrier_eV": 2.12, "hse06_band_gap_eV": 5.78, "interface_energy_J_per_m2": 4.53, "interface_energy_with_no_reservoir_J_per_m2": 4.53, "values_are": "means over the cells", "cells_without_a_result": 0, "barrier_standard_error_eV": 0.27, "barrier_standard_error_is": "from the 0.27 eV by which such a contact's cells usually scatter", "chemical_potentials_against_the_elements_eV": {"B": -1.32, "N": -1.32, "Mo": -0.52, "Rh": -0.17}, "cells": [{"contact_face": "(20-21)", "contact_strains_percent": [3.5, -6.4], "area_angstrom2": 52.2, "formula": "B76Mo14N76Rh42", "electron_barrier_eV": 3.66, "hole_barrier_eV": 2.12, "interface_energy_J_per_m2": 4.53, "rough_electron_barriers_at_the_semiconductors_upper_and_lower_faces_from_the_field_in_its_middle_eV": [3.46, 3.86], "k_mesh": [6, 4, 1], "largest_force_eV_per_angstrom": 0.166, "relaxation_settled": true, "thickest_mixed_layer_angstrom": 0.0, "contact_atoms": 56, "contact_atoms_over_3.6_angstrom_from_the_semiconductors": 40, "structure_from_the_learned_potential": {"lattice_angstrom": [[-5.11, 0.0, 0.0], [-2.555, -10.22, 0.0], [1.395, 4.482, 32.421]], "species": ["Mo", "Rh", "Rh", "Rh", "Rh", "Rh", "Rh", "Mo", "Rh", "Mo", "Rh", "Rh", "Mo", "Rh", "Rh", "Rh", "B", "B", "B", "B", "N", "N", "N", "N", "N", "N", "N", "N", "B", "B", "B", "B", "B", "B", "B", "B", "N", "N", "N", "N", "N", "N", "N", "N", "B", "B", "B", "B", "B", "B", "B", "B", "N", "N", "N", "N", "N", "N", "N", "N", "B", "B", "B", "B", "B", "B", "B", "B", "N", "N", "N", "N", "N", "N", "N", "N", "B", "B", "B", "B", "B", "B", "B", "B", "N", "N", "N", "N", "N", "N", "N", "N", "B", "B", "B", "B", "B", "B", "B", "B", "N", "N", "N", "N", "N", "N", "N", "N", "B", "B", "B", "B", "B", "B", "B", "B", "N", "N", "N", "N", "N", "N", "N", "N", "B", "B", "B", "B", "B", "B", "B", "B", "N", "N", "N", "N", "N", "N", "N", "N", "B", "B", "B", "B", "B", "B", "B", "B", "N", "N", "N", "N", "N", "N", "N", "N", "B", "B", "B", "B", "B", "B", "B", "B", "N", "N", "N", "N", "Rh", "Rh", "Rh", "Rh", "Mo", "Rh", "Rh", "Mo", "Rh", "Mo", "Rh", "Rh", "Rh", "Rh", "Rh", "Mo", "Mo", "Rh", "Rh", "Rh", "Rh", "Rh", "Rh", "Mo", "Mo", "Rh", "Rh", "Rh", "Rh", "Rh", "Rh", "Mo", "Mo", "Rh", "Rh", "Rh", "Rh", "Rh", "Rh", "Mo"], "cartesian_positions_angstrom": [[-5.22, -2.525, -12.89], [-3.945, -7.682, -12.685], [-6.532, -7.786, -12.647], [-1.475, -5.074, -12.582], [-2.8, -10.041, -12.359], [-3.98, -4.883, -12.397], [-2.592, -2.57, -12.561], [-5.223, -9.962, -12.119], [-4.105, -1.367, -10.794], [-5.22, -6.481, -10.802], [-5.804, -3.715, -10.663], [-2.652, -6.458, -10.631], [-3.373, -3.78, -9.861], [-6.476, -8.936, -9.854], [-3.861, -8.903, -9.795], [-1.624, -1.396, -9.696], [-6.332, -6.362, -8.903], [-3.9, -6.342, -8.907], [-3.657, -1.324, -8.836], [-1.402, -3.855, -8.774], [-1.313, 0.008, -8.21], [-3.844, -0.035, -8.165], [-3.858, -7.608, -8.124], [-6.395, -7.612, -8.118], [-3.803, -5.105, -8.076], [-3.806, -2.55, -8.059], [-6.376, -5.125, -8.021], [-1.278, -2.617, -8.02], [-0.022, -0.004, -7.32], [-5.112, -10.178, -7.287], [-2.567, -7.674, -7.258], [-5.122, -7.683, -7.247], [-5.092, -2.56, -7.199], [-5.073, -5.091, -7.166], [-2.569, -5.121, -7.142], [-2.552, -2.56, -7.154], [-2.571, -8.955, -6.357], [-5.118, -1.261, -6.33], [-5.117, -8.937, -6.334], [-2.55, -1.259, -6.312], [-5.102, -6.395, -6.3], [-2.56, -6.4, -6.289], [-5.099, -3.832, -6.276], [-2.557, -3.834, -6.263], [-6.394, -8.948, -5.429], [-3.836, -1.257, -5.421], [-3.839, -8.949, -5.427], [-1.276, -1.264, -5.416], [-6.388, -6.397, -5.406], [-3.829, -6.402, -5.395], [-1.269, -3.835, -5.386], [-3.833, -3.832, -5.383], [-6.394, -7.672, -4.515], [-3.831, -2.545, -4.514], [-6.39, -10.215, -4.515], [-3.833, -10.218, -4.515], [-1.269, -2.548, -4.508], [-6.386, -5.118, -4.507], [-3.835, -7.679, -4.508], [-3.836, -5.112, -4.503], [-5.109, -10.216, -3.609], [-5.114, -7.668, -3.608], [-5.111, -5.11, -3.603], [-2.556, -10.217, -3.613], [-2.556, -7.664, -3.606], [-2.556, -5.112, -3.605], [-2.552, -2.554, -3.607], [-5.103, -2.556, -3.604], [-5.11, -8.942, -2.71], [-5.11, -6.387, -2.71], [-5.11, -3.832, -2.71], [-2.555, -8.942, -2.71], [-2.555, -6.387, -2.71], [-2.555, -3.832, -2.71], [-2.555, -1.278, -2.71], [-5.11, -1.278, -2.71], [-1.278, -1.278, -1.807], [-3.832, -8.942, -1.807], [-3.832, -6.387, -1.807], [-3.832, -1.278, -1.807], [-6.387, -8.942, -1.807], [-6.387, -6.387, -1.807], [-1.278, -3.832, -1.807], [-3.832, -3.832, -1.807], [-1.278, 0.0, -0.903], [-3.832, -7.665, -0.903], [-3.832, -5.11, -0.903], [-3.832, 0.0, -0.903], [-6.387, -7.665, -0.903], [-6.387, -5.11, -0.903], [-1.278, -2.555, -0.903], [-3.832, -2.555, -0.903], [-5.11, -2.555, 0.0], [0.0, 0.0, 0.0], [-2.555, -7.665, 0.0], [-2.555, -2.555, 0.0], [-2.555, 0.0, 0.0], [-5.11, -7.665, 0.0], [-5.11, -5.11, 0.0], [-2.555, -5.11, 0.0], [-5.11, -1.278, 0.903], [-2.555, -8.942, 0.903], [-2.555, -6.387, 0.903], [-2.555, -1.278, 0.903], [-5.11, -8.942, 0.903], [-5.11, -6.387, 0.903], [-5.11, -3.832, 0.903], [-2.555, -3.832, 0.903], [-3.832, -3.832, 1.807], [-3.832, -1.278, 1.807], [-6.387, -8.942, 1.807], [-1.278, -3.832, 1.807], [-1.278, -1.278, 1.807], [-3.832, -8.942, 1.807], [-3.832, -6.387, 1.807], [-6.387, -6.387, 1.807], [-3.832, -2.555, 2.71], [-3.832, 0.0, 2.71], [-6.387, -7.665, 2.71], [-1.278, -2.555, 2.71], [-1.278, 0.0, 2.71], [-3.832, -7.665, 2.71], [-3.832, -5.11, 2.71], [-6.387, -5.11, 2.71], [-2.558, -5.1, 3.608], [-2.553, -2.557, 3.613], [-2.55, -0.008, 3.608], [-5.106, -5.104, 3.607], [-5.11, -2.561, 3.612], [-0.003, -0.013, 3.609], [-2.548, -7.667, 3.602], [-5.115, -7.667, 3.599], [-5.11, -6.376, 4.492], [-5.112, -8.954, 4.499], [-2.555, -8.957, 4.497], [-2.556, -6.374, 4.493], [-2.556, -1.294, 4.517], [-5.115, -1.3, 4.518], [-5.113, -3.824, 4.523], [-2.56, -3.82, 4.524], [-3.834, -6.383, 5.371], [-3.832, -8.947, 5.381], [-6.389, -8.946, 5.381], [-6.386, -6.392, 5.378], [-3.834, -1.297, 5.418], [-1.28, -1.299, 5.423], [-3.836, -3.828, 5.426], [-1.281, -3.827, 5.43], [-6.389, -7.66, 6.24], [-3.828, -7.654, 6.238], [-3.834, -0.038, 6.297], [-1.279, -0.039, 6.31], [-3.835, -5.095, 6.305], [-1.278, -5.094, 6.326], [-1.284, -2.559, 6.392], [-3.837, -2.559, 6.394], [-2.55, -7.655, 7.138], [-5.113, -7.651, 7.136], [-2.55, -10.188, 7.179], [-5.116, -10.184, 7.18], [-2.573, -5.176, 7.196], [-5.095, -5.176, 7.198], [-2.561, -2.563, 7.291], [-5.115, -2.564, 7.292], [-5.141, -8.913, 7.94], [-2.526, -8.916, 7.939], [-5.077, -6.421, 8.017], [-2.586, -6.424, 8.015], [-2.522, -3.884, 9.009], [-5.141, -3.886, 9.01], [-2.528, -1.247, 9.058], [-5.131, -1.248, 9.072], [-6.387, -9.255, 9.435], [-3.833, -9.034, 9.444], [-6.387, -6.205, 9.546], [-3.834, -6.28, 9.611], [-1.277, -2.65, 11.206], [-3.834, -2.827, 11.148], [-2.533, -7.844, 11.357], [-5.132, -7.842, 11.356], [-3.836, -0.173, 11.658], [-2.542, -5.084, 11.633], [-5.124, -5.085, 11.629], [-3.835, -10.25, 11.712], [-3.834, -6.711, 13.389], [-2.565, -1.651, 13.401], [-5.106, -1.646, 13.415], [-6.386, -6.708, 13.455], [-3.839, -3.988, 13.7], [-5.119, -9.111, 13.733], [-2.547, -9.105, 13.742], [-1.283, -3.97, 13.734], [-1.278, -0.484, 15.447], [-2.572, -5.532, 15.51], [-5.102, -5.531, 15.528], [-3.824, -0.449, 15.523], [-3.839, -7.911, 15.804], [-2.571, -2.847, 15.803], [-5.102, -2.827, 15.835], [-6.39, -7.868, 15.895], [-1.287, -4.401, 17.592], [-2.579, -9.491, 17.545], [-5.1, -9.464, 17.612], [-3.836, -4.366, 17.662], [-1.312, -1.675, 17.844], [-2.578, -6.737, 17.923], [-5.086, -6.719, 17.977], [-3.852, -1.65, 17.96]]}, "structure_relaxed_in_r2scan": {"lattice_angstrom": [[-5.11, 0.0, 0.0], [-2.555, -10.22, 0.0], [1.395, 4.524, 32.496]], "species": ["Mo", "Rh", "Rh", "Rh", "Rh", "Rh", "Rh", "Mo", "Rh", "Mo", "Rh", "Rh", "Mo", "Rh", "Rh", "Rh", "B", "B", "B", "B", "N", "N", "N", "N", "N", "N", "N", "N", "B", "B", "B", "B", "B", "B", "B", "B", "N", "N", "N", "N", "N", "N", "N", "N", "B", "B", "B", "B", "B", "B", "B", "B", "N", "N", "N", "N", "N", "N", "N", "N", "B", "B", "B", "B", "B", "B", "B", "B", "N", "N", "N", "N", "N", "N", "N", "N", "B", "B", "B", "B", "B", "B", "B", "B", "N", "N", "N", "N", "N", "N", "N", "N", "B", "B", "B", "B", "B", "B", "B", "B", "N", "N", "N", "N", "N", "N", "N", "N", "B", "B", "B", "B", "B", "B", "B", "B", "N", "N", "N", "N", "N", "N", "N", "N", "B", "B", "B", "B", "B", "B", "B", "B", "N", "N", "N", "N", "N", "N", "N", "N", "B", "B", "B", "B", "B", "B", "B", "B", "N", "N", "N", "N", "N", "N", "N", "N", "B", "B", "B", "B", "B", "B", "B", "B", "N", "N", "N", "N", "Rh", "Rh", "Rh", "Rh", "Mo", "Rh", "Rh", "Mo", "Rh", "Mo", "Rh", "Rh", "Rh", "Rh", "Rh", "Mo", "Mo", "Rh", "Rh", "Rh", "Rh", "Rh", "Rh", "Mo", "Mo", "Rh", "Rh", "Rh", "Rh", "Rh", "Rh", "Mo", "Mo", "Rh", "Rh", "Rh", "Rh", "Rh", "Rh", "Mo"], "cartesian_positions_angstrom": [[-5.197, -2.48, -12.932], [-3.947, -7.6, -12.722], [-6.528, -7.792, -12.637], [-1.491, -5.095, -12.599], [-2.818, -10.0, -12.455], [-3.98, -4.815, -12.408], [-2.551, -2.457, -12.468], [-5.238, -9.932, -12.052], [-4.173, -1.302, -10.774], [-5.245, -6.412, -10.85], [-5.829, -3.663, -10.716], [-2.693, -6.466, -10.649], [-3.397, -3.737, -9.846], [-6.493, -8.918, -9.806], [-3.873, -8.895, -9.795], [-1.609, -1.358, -9.736], [-6.287, -6.364, -8.912], [-3.952, -6.334, -8.908], [-3.7, -1.315, -8.835], [-1.346, -3.86, -8.801], [-1.312, 0.016, -8.215], [-3.842, -0.035, -8.152], [-3.852, -7.59, -8.124], [-6.391, -7.596, -8.122], [-3.809, -5.104, -8.098], [-3.813, -2.542, -8.073], [-6.365, -5.123, -8.049], [-1.28, -2.624, -8.055], [-0.025, 0.005, -7.311], [-5.11, -10.189, -7.285], [-2.562, -7.669, -7.258], [-5.117, -7.678, -7.246], [-5.1, -2.556, -7.213], [-5.071, -5.087, -7.178], [-2.568, -5.116, -7.178], [-2.552, -2.561, -7.174], [-2.571, -8.948, -6.362], [-5.12, -1.266, -6.337], [-5.115, -8.94, -6.344], [-2.548, -1.263, -6.322], [-5.098, -6.386, -6.302], [-2.556, -6.393, -6.303], [-5.099, -3.824, -6.289], [-2.556, -3.835, -6.28], [-6.397, -8.944, -5.445], [-3.835, -1.26, -5.429], [-3.835, -8.945, -5.438], [-1.279, -1.266, -5.421], [-6.383, -6.392, -5.415], [-3.829, -6.398, -5.404], [-1.273, -3.834, -5.398], [-3.831, -3.829, -5.392], [-6.388, -7.669, -4.522], [-3.834, -2.546, -4.512], [-6.392, -10.211, -4.524], [-3.832, -10.213, -4.52], [-1.278, -2.552, -4.51], [-6.384, -5.113, -4.506], [-3.833, -7.674, -4.512], [-3.831, -5.11, -4.502], [-5.111, -10.218, -3.62], [-5.112, -7.671, -3.617], [-5.109, -5.113, -3.608], [-2.557, -10.216, -3.619], [-2.553, -7.671, -3.617], [-2.553, -5.112, -3.609], [-2.556, -2.549, -3.613], [-5.111, -2.55, -3.613], [-5.11, -8.942, -2.71], [-5.11, -6.387, -2.71], [-5.11, -3.832, -2.71], [-2.555, -8.942, -2.71], [-2.555, -6.387, -2.71], [-2.555, -3.832, -2.71], [-2.555, -1.278, -2.71], [-5.11, -1.278, -2.71], [-1.278, -1.278, -1.807], [-3.832, -8.942, -1.807], [-3.832, -6.387, -1.807], [-3.832, -1.278, -1.807], [-6.387, -8.942, -1.807], [-6.387, -6.387, -1.807], [-1.278, -3.832, -1.807], [-3.832, -3.832, -1.807], [-1.278, 0.0, -0.903], [-3.832, -7.665, -0.903], [-3.832, -5.11, -0.903], [-3.832, 0.0, -0.903], [-6.387, -7.665, -0.903], [-6.387, -5.11, -0.903], [-1.278, -2.555, -0.903], [-3.832, -2.555, -0.903], [-5.11, -2.555, 0.0], [0.0, 0.0, 0.0], [-2.555, -7.665, 0.0], [-2.555, -2.555, 0.0], [-2.555, 0.0, 0.0], [-5.11, -7.665, 0.0], [-5.11, -5.11, 0.0], [-2.555, -5.11, 0.0], [-5.11, -1.278, 0.903], [-2.555, -8.942, 0.903], [-2.555, -6.387, 0.903], [-2.555, -1.278, 0.903], [-5.11, -8.942, 0.903], [-5.11, -6.387, 0.903], [-5.11, -3.832, 0.903], [-2.555, -3.832, 0.903], [-3.832, -3.832, 1.807], [-3.832, -1.278, 1.807], [-6.387, -8.942, 1.807], [-1.278, -3.832, 1.807], [-1.278, -1.278, 1.807], [-3.832, -8.942, 1.807], [-3.832, -6.387, 1.807], [-6.387, -6.387, 1.807], [-3.832, -2.555, 2.71], [-3.832, 0.0, 2.71], [-6.387, -7.665, 2.71], [-1.278, -2.555, 2.71], [-1.278, 0.0, 2.71], [-3.832, -7.665, 2.71], [-3.832, -5.11, 2.71], [-6.387, -5.11, 2.71], [-2.556, -5.1, 3.611], [-2.554, -2.553, 3.618], [-2.555, -0.007, 3.611], [-5.109, -5.099, 3.611], [-5.11, -2.557, 3.618], [0.0, -0.007, 3.611], [-2.555, -7.664, 3.602], [-5.109, -7.662, 3.603], [-5.112, -6.372, 4.497], [-5.111, -8.952, 4.501], [-2.558, -8.952, 4.501], [-2.558, -6.373, 4.494], [-2.558, -1.29, 4.528], [-5.112, -1.292, 4.526], [-5.111, -3.82, 4.536], [-2.559, -3.817, 4.532], [-3.834, -6.376, 5.388], [-3.835, -8.943, 5.394], [-6.389, -8.942, 5.388], [-6.391, -6.369, 5.385], [-3.836, -1.292, 5.435], [-1.278, -1.289, 5.435], [-3.834, -3.818, 5.447], [-1.281, -3.82, 5.445], [-6.391, -7.647, 6.238], [-3.837, -7.652, 6.251], [-3.837, -0.034, 6.307], [-1.282, -0.032, 6.318], [-3.838, -5.084, 6.321], [-1.282, -5.083, 6.326], [-1.282, -2.546, 6.397], [-3.837, -2.546, 6.413], [-2.549, -7.647, 7.144], [-5.124, -7.648, 7.144], [-2.556, -10.185, 7.196], [-5.117, -10.187, 7.199], [-2.571, -5.152, 7.215], [-5.104, -5.152, 7.216], [-2.553, -2.565, 7.311], [-5.121, -2.568, 7.311], [-5.137, -8.907, 7.937], [-2.535, -8.907, 7.937], [-5.095, -6.414, 8.004], [-2.581, -6.412, 8.005], [-2.52, -3.854, 9.063], [-5.158, -3.852, 9.061], [-2.528, -1.253, 9.164], [-5.142, -1.248, 9.175], [-6.389, -9.242, 9.432], [-3.836, -9.002, 9.449], [-6.393, -6.196, 9.55], [-3.839, -6.252, 9.581], [-1.284, -2.589, 11.287], [-3.841, -2.824, 11.131], [-2.541, -7.838, 11.384], [-5.131, -7.83, 11.38], [-3.846, -0.152, 11.707], [-2.555, -5.086, 11.664], [-5.13, -5.084, 11.652], [-3.844, -10.24, 11.705], [-3.84, -6.674, 13.403], [-2.576, -1.625, 13.47], [-5.111, -1.619, 13.482], [-6.391, -6.692, 13.496], [-3.85, -3.962, 13.753], [-5.125, -9.098, 13.76], [-2.557, -9.084, 13.774], [-1.29, -3.937, 13.731], [-1.285, -0.444, 15.47], [-2.576, -5.495, 15.546], [-5.11, -5.485, 15.57], [-3.836, -0.389, 15.587], [-3.849, -7.87, 15.823], [-2.572, -2.816, 15.839], [-5.103, -2.793, 15.869], [-6.398, -7.83, 15.934], [-1.284, -4.329, 17.618], [-2.587, -9.4, 17.632], [-5.105, -9.385, 17.665], [-3.831, -4.302, 17.724], [-1.31, -1.561, 17.835], [-2.58, -6.68, 17.95], [-5.085, -6.65, 18.02], [-3.87, -1.608, 18.033]]}}], "run_times": ["structure search with the learned potential PET-MAD (208 atoms): 1,048 s on 16 vCPUs (Intel Xeon).", "r²SCAN relaxation in our DFT code (208 atoms): 1,134 s on 16 vCPUs (Intel Xeon).", "r²SCAN single point in our DFT code (208 atoms): 2,309 s on 16 vCPUs (Intel Xeon)."]}